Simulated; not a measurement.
{"material": "amorphous Zr₅₇Ti₂₂Bi₂₁ oxide", "family": "optical oxide films and glasses", "design": {"base": "Zr", "second": "Bi", "second_percent": 21, "third": "Ti", "third_percent": 22, "fourth": null, "fourth_percent": 0}, "nominal_atomic_percent": {"Bi": 7.25, "O": 65.46, "Ti": 7.6, "Zr": 19.69}, "method": "One cell of this glass, which learned potentials quenched from the melt and DFT then relaxed. One cell's values scatter about the glass's. Springs kept the hot anions from pairing. So fast a quench leaves more disorder than a real glass has, and the composition may really crystallise or unmix. VASP then calculated the cells in r²SCAN+rVV10 at one k-point, without spin. A cell counts as relaxed if no force is over 0.15 eV/Å. A learned potential proposes how the ions follow a strain or a field, and directions in which it slides are pinned. That can leave one cell's modulus a fifth too high. The moduli are Voigt's averages, an upper bound. Neighbours are counted within 1.32 times the cation's usual distance to its three nearest anions, and their means are over the cations. The mean bond length averages each kind of bond's median. The formation energy is from the elements' crystals and molecules, whose runs had their own cutoff and k-meshes, with no correction. The electrons' responses are plain r²SCAN's. ε∞ and the Born charges are from our DFT code, by perturbation theory on a 3×3×3 mesh, and the ions' part of κ from its r²SCAN+rVV10 forces at one k-point. For the charges and the ions' part, our DFT code first relaxed each cell's atoms and volume again, in r²SCAN+rVV10. ε∞, the other values and any relaxed structure shown are of the cells as VASP had relaxed them. The spectrum is VASP's, of independent electrons on a 2×2×2 mesh, with the empty bands raised by HSE06's shift. Tauc's line is fitted where α is 30,000 to 200,000 per cm, and no gap is given where it ends well below the cells' lowest transitions. The index is at 633 nm, from our DFT code's ε∞, with that spectrum's dispersion.", "check_against_measurements": {"summary": "Against measurements on dense films and bulk glasses of oxides and oxynitrides, this method's mean error, and its root-mean-square error in a change, were: density 1% low and 5% (45 cases); Young's modulus 18% low and 21% (29 cases); index 1% high and 3% (34 cases); dielectric constant κ 3% low and 37% (76 cases); Tauc gap 13% low and 23% (31 cases, and 1 with no value). Over amorphous materials of all sorts, they were 1% high and 2% for 50 bond lengths, and 1% high and 13% for 53 coordination numbers. No formation energy or thermal conductivity was compared. Those cases had ε∞, the Born charges and the forces from VASP, so the index and κ with our DFT code's haven't been compared with measurements.", "properties": {"density": {"bar": "met", "least_change_taken_as_resolved": "12%"}, "Young's modulus": {"bar": "missed, with an error in a change of 21% (23% among films), against a bar of 11% and 64% for predicting no change", "least_change_taken_as_resolved": "26%"}, "refractive index": {"bar": "missed, with an error in a change of 4.1% among films, against a bar of 3.5% and 19% for predicting no change", "least_change_taken_as_resolved": "7%"}, "dielectric constant κ": {"bar": "missed, with an error in a change of 37% (45% among films), against a bar of 15% and 90% for predicting no change", "least_change_taken_as_resolved": "57%"}, "Tauc gap": {"bar": "missed, with an error in a change of 23%, against a bar of 9% and 39% for predicting no change", "least_change_taken_as_resolved": "26%"}, "mean bond length": {"bar": "missed, with an error in a change of 2.7% among films, against a bar of 2% and 22% for predicting no change", "least_change_taken_as_resolved": "4%"}, "mean coordination number": {"bar": "missed, with an error in a change of 13% (15% among films), against a bar of 10% and 69% for predicting no change", "least_change_taken_as_resolved": "17%"}}}, "known_limit": "In the comparison with measurements, five of nine films with much La or Zr had a calculated κ of 1.6 to 1.8 times the measured one, though two of LaLuO₃ had a third too little. So a rise in κ that comes from adding either may not be real.", "atoms_in_the_cell": {"Bi": 8, "O": 66, "Ti": 7, "Zr": 20}, "density_g_per_cm3": 6.183, "youngs_modulus_gpa": 116.571, "mean_coordination": 6.257, "mean_bond_length_angstrom": 2.148, "formation_energy_ev_per_atom": -3.13, "static_dielectric_constant": 29.476, "refractive_index": 2.337, "tauc_gap_ev": 3.904, "bulk_modulus_gpa": 114.587, "shear_modulus_gpa": 43.809, "electronic_dielectric_constant": 5.196, "hse06_gap_between_levels_at_gamma_ev": 3.739, "failures": [], "structure_from_the_learned_potential": {"cubic_cell_side_angstrom": 10.963, "positions_angstrom": {"Bi": [[8.496, 1.802, 0.021], [8.018, 0.803, 6.026], [5.474, 5.539, 6.291], [8.861, 4.366, 8.166], [2.609, 9.037, 7.805], [6.098, 4.462, 10.808], [3.851, 6.624, 10.163], [2.062, 3.557, 4.82]], "O": [[10.328, 2.908, 0.468], [8.033, 8.089, 7.985], [2.506, 7.418, 2.349], [0.198, 5.065, 4.536], [3.54, 2.795, 6.367], [9.897, 7.798, 5.867], [0.419, 7.596, 7.983], [9.212, 2.024, 7.593], [0.452, 1.741, 3.761], [1.376, 3.806, 1.959], [6.287, 6.186, 1.774], [7.126, 2.946, 9.498], [1.26, 10.906, 8.89], [0.732, 2.739, 8.741], [5.98, 1.576, 6.934], [7.266, 3.502, 1.353], [8.864, 6.989, 0.392], [7.4, 5.761, 9.334], [7.502, 5.095, 6.407], [2.522, 10.158, 5.733], [4.579, 7.867, 4.08], [9.83, 6.711, 3.077], [9.198, 9.118, 2.163], [7.375, 1.543, 3.687], [4.383, 7.814, 8.503], [6.515, 8.323, 10.106], [4.845, 2.477, 0.043], [2.179, 2.554, 10.814], [10.388, 5.358, 9.582], [5.541, 5.023, 4.162], [7.778, 10.43, 0.477], [4.366, 8.296, 0.746], [3.147, 9.979, 2.776], [5.159, 10.829, 4.536], [9.883, 0.562, 9.824], [8.394, 10.008, 4.396], [8.378, 4.188, 3.922], [10.051, 5.365, 6.734], [6.926, 9.967, 6.458], [2.814, 5.365, 3.804], [0.735, 1.215, 6.432], [0.938, 7.453, 4.329], [4.675, 3.891, 8.686], [2.61, 7.551, 6.2], [4.452, 10.119, 7.339], [3.532, 10.503, 10.727], [2.957, 1.246, 4.489], [5.917, 7.648, 6.347], [2.237, 5.098, 9.479], [9.662, 0.688, 1.784], [2.75, 1.416, 1.975], [5.652, 0.24, 1.85], [1.048, 0.044, 0.613], [6.673, 8.953, 2.566], [0.605, 9.939, 3.964], [7.73, 7.278, 4.281], [0.419, 8.565, 0.814], [5.954, 10.85, 9.42], [1.954, 4.781, 6.7], [9.828, 10.362, 7.186], [3.974, 4.821, 1.289], [2.181, 7.897, 10.149], [0.729, 5.941, 0.748], [3.445, 1.473, 8.606], [4.732, 2.576, 2.849], [9.757, 8.649, 9.659]], "Ti": [[9.753, 8.661, 7.584], [1.238, 0.49, 4.893], [8.016, 7.384, 9.78], [2.322, 0.769, 10.041], [3.615, 2.977, 1.279], [10.758, 1.219, 8.134], [4.189, 0.654, 3.0]], "Zr": [[0.21, 7.182, 10.157], [5.636, 9.907, 0.275], [0.637, 1.801, 1.799], [2.644, 8.586, 4.334], [6.392, 8.829, 4.756], [7.918, 7.312, 2.156], [2.74, 3.514, 8.173], [0.768, 4.165, 10.691], [2.419, 9.147, 1.02], [10.057, 10.052, 0.379], [4.182, 0.777, 6.125], [0.842, 6.411, 6.226], [7.771, 10.795, 2.562], [5.485, 1.893, 8.896], [10.053, 8.66, 4.002], [4.457, 6.24, 2.781], [6.708, 3.386, 3.227], [9.022, 5.663, 4.952], [1.006, 5.909, 2.776], [6.037, 9.008, 8.036]]}}, "structure_relaxed_by_dft": {"cubic_cell_side_angstrom": 10.949, "positions_angstrom": {"Bi": [[8.481, 1.805, 0.007], [7.969, 0.847, 5.992], [5.443, 5.538, 6.258], [8.828, 4.308, 8.118], [2.589, 9.031, 7.822], [6.063, 4.423, 10.713], [3.842, 6.546, 10.103], [2.157, 3.575, 4.729]], "O": [[10.311, 2.928, 0.55], [8.022, 8.133, 7.984], [2.443, 7.452, 2.376], [0.22, 5.048, 4.525], [3.587, 2.754, 6.345], [9.844, 7.771, 5.871], [0.418, 7.556, 7.979], [9.211, 1.984, 7.607], [0.46, 1.749, 3.787], [1.487, 3.767, 2.009], [6.327, 6.134, 1.806], [7.083, 2.91, 9.443], [1.31, 10.924, 8.969], [0.686, 2.788, 8.737], [5.991, 1.558, 6.943], [7.19, 3.398, 1.309], [8.886, 6.975, 0.36], [7.394, 5.751, 9.216], [7.49, 4.992, 6.303], [2.543, 10.161, 5.736], [4.574, 7.907, 4.065], [9.848, 6.728, 3.052], [9.184, 9.126, 2.175], [7.339, 1.616, 3.73], [4.38, 7.821, 8.471], [6.499, 8.256, 10.118], [4.757, 2.531, 0.025], [2.106, 2.523, 10.833], [10.331, 5.332, 9.562], [5.519, 5.069, 4.126], [7.783, 10.427, 0.485], [4.367, 8.123, 0.855], [3.142, 9.968, 2.771], [5.192, 10.81, 4.505], [9.913, 0.544, 9.833], [8.341, 10.023, 4.383], [8.389, 4.311, 3.717], [10.047, 5.337, 6.711], [6.907, 9.973, 6.459], [2.836, 5.462, 3.792], [0.826, 1.261, 6.49], [0.913, 7.461, 4.352], [4.661, 3.9, 8.645], [2.619, 7.544, 6.203], [4.433, 10.164, 7.395], [3.574, 10.399, 10.775], [2.963, 1.218, 4.451], [5.94, 7.646, 6.33], [2.217, 5.078, 9.433], [9.619, 0.71, 1.804], [2.752, 1.395, 1.926], [5.651, 0.284, 1.838], [1.041, 0.003, 0.685], [6.647, 8.949, 2.456], [0.576, 9.952, 4.032], [7.761, 7.323, 4.246], [0.393, 8.514, 0.828], [5.957, 10.796, 9.482], [2.006, 4.765, 6.646], [9.956, 10.336, 7.193], [3.917, 4.91, 1.232], [2.175, 7.857, 10.157], [0.728, 5.882, 0.742], [3.427, 1.489, 8.676], [4.656, 2.647, 2.834], [9.754, 8.64, 9.644]], "Ti": [[9.771, 8.644, 7.577], [1.235, 0.511, 4.933], [8.008, 7.356, 9.732], [2.365, 0.741, 10.146], [3.538, 3.056, 1.311], [10.765, 1.208, 8.158], [4.152, 0.658, 2.953]], "Zr": [[0.192, 7.143, 10.15], [5.648, 9.787, 0.388], [0.615, 1.786, 1.815], [2.634, 8.58, 4.357], [6.385, 8.835, 4.746], [7.938, 7.285, 2.124], [2.742, 3.481, 8.126], [0.73, 4.13, 10.625], [2.385, 9.08, 1.033], [10.027, 10.013, 0.388], [4.203, 0.75, 6.08], [0.858, 6.377, 6.216], [7.76, 10.834, 2.565], [5.457, 1.803, 8.916], [10.019, 8.651, 4.015], [4.448, 6.338, 2.694], [6.68, 3.462, 3.197], [9.019, 5.661, 4.926], [0.993, 5.918, 2.772], [6.016, 9.027, 8.053]]}}, "run_times": ["r²SCAN response to a field in our DFT code, 8 runs (99 to 104 atoms): 29 to 42 s each on one H100.", "r²SCAN+rVV10 relaxation in our DFT code, 4 runs (99 to 104 atoms): 55 to 213 s each on 8 vCPUs (AMD EPYC, Intel Xeon).", "r²SCAN+rVV10 force constants in our DFT code, along moves proposed by the learned potential PET-MAD-S 1.6, 4 runs (99 to 104 atoms): 241 to 423 s each on 8 vCPUs (AMD EPYC, Intel Xeon)."]}